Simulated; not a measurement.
{"formula": "BaZnO2", "space_group": "P3_121", "property": "point defect", "of": {"defect": "Al on Zn's site"}, "method": {"name": "HSE06 supercell at one k-point, with the atoms held where r²SCAN left them after a search in PBEsol, and corrected for its size", "program": "VASP 6.6.1, with our DFT code for the band gap and the permittivities, and pydefect 0.10.1 for the correction", "known_error": "Twenty donors' levels were 0.13 eV from measured ones on average, but the eight deeper than 0.1 eV were 0.3 off and the worst 1.2."}, "notes": ["Charges from +1 to −1 were calculated, in a supercell of 72 atoms whose images lie 10.2 Å apart. There, at one mean-value k-point, away from Γ, VASP relaxed eight defect structures with PBEsol, and then, with r²SCAN, the best at each charge that the defect held. A relaxation stops, often at its first step in the second functional, once it is predicted to gain under 4 meV more in the first or 8 meV in the second, and that gain is counted. One that runs out of steps may have up to 50 meV left. The size correction (after Kumagai and Oba) uses a static permittivity of 13.2 to 14.4 by axis.", "A DX centre isn't ruled out, since the search has missed that deep state of charge −1 in other such donors. Only the nearest neighbours are listed, so longer bonds may be left out.", "The remaining notes are on the crystal's structure and ground state.", "The gap in r²SCAN is typically 20 to 30% too narrow, by our tests."], "caution": "Some of these results are doubtful; see the notes after them.", "structure": {"cell": {"a": 5.88, "c": 6.729}, "sites": [["Ba", "3a", 0.3458, 0, "1/3"], ["Zn", "3b", 0.4162, 0, "5/6"], ["O", "6c", 0.1269, 0.7035, 0.9592]], "relaxed_in": "r²SCAN", "starting_structure": "a measured one from the Crystallography Open Database"}, "values": {"host_band_gap_eV": 3.94, "stable_charges": [1, 0], "transition_levels": [{"charges": "+1/0", "above_valence_band_eV": 3.91, "below_conduction_band_eV": 0.03, "kind": "shallow donor"}]}, "ground_state": {"method": "r²SCAN", "program": "our DFT code", "energy_above_hull_meV_per_atom": 0, "magnetic_order": "none"}, "notes_on_the_results": {"notes": ["VASP then ran HSE06 on two of the defect's structures and on the perfect cell, with the atoms held. Those are the states that were stable in r²SCAN or might become so, and the hybrid hasn't tested any other charge. The valence-band top is the perfect cell's highest level, moved by r²SCAN's step from its k-point to the true top, and the gap of 3.9 eV is HSE06's by our DFT code.", "As the Fermi level rises through the gap, the defect's charge goes from +1 to 0. (+1/0) is shallow: no deeper state of its electron was found, and a hydrogen-like model with a calculated band mass of 0.39 free-electron masses binds it by roughly 0.029 eV. No negative state was found to be stable in the gap.", "Counting from the valence-band top, the study from r²SCAN's energies, in the same gap, has (+1/0) shallow, about 0.029 eV from the conduction-band bottom by a hydrogen-like model.", "At a charge of +1, it has 4 O at 1.76 to 1.79 Å, where Zn had 4 O at 1.92 to 2.02 Å.", "In HSE06 some of the charge is in a band at a charge of 0, so that state is left out.", "These further numbers aren't settled. A state at a charge of 0 isn't counted, since some of the charge is in a band. If it is counted, then by HSE06's own states, at +1 and 0, (+1/0) lies 0.22 eV inside the conduction band. The energy of so spread an electron depends on the cell. At its one k-point, the perfect crystal's lowest empty level lies 0.54 eV above the conduction-band bottom, and the electron gains up to 0.11 eV by exchange with itself.", "A shallow level's depth isn't the hybrid's own, since the model takes its mass and permittivity from the study in r²SCAN. HSE06 often makes so wide a gap too narrow, by a few tenths of an eV or, in the widest, by over 2 eV, so levels may lie further from one edge or both than is given, and one just inside the true gap may be missed."]}, "run_times": {"this_property": ["Our DFT code, r²SCAN single point (12 atoms, 4×4×4 k-mesh): 11 s on 4 vCPUs (Intel Xeon Platinum 8488C).", "Our DFT code, HSE06 single point with band energies (12 atoms, 4×4×4 k-mesh, bands at 1 k-point): 26 s on 16 vCPUs (AMD EPYC).", "Our DFT code, r²SCAN single point with band energies (12 atoms, 5×5×5 k-mesh, bands at 4 k-points): 8 s on 4 vCPUs (AMD EPYC 9R45).", "Our DFT code, r²SCAN DFPT Γ-point phonons, permittivity and Born charges with their ground state (12 atoms, 100 k-points, 100-point k-mesh for the density and further k-points of its own for the field's response): 86 s on 4 vCPUs (AMD EPYC 9R45).", "pydefect, finite-size charge corrections, 8 runs: 2 to 3 s each on 4 vCPUs (Intel Xeon), summing to 22 s.", "Its runs, timed or not, include those on the perfect crystal, and the semilocal search for the defect's structures."]}}